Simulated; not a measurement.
{"formula": "SnO2", "space_group": "P4_2/mnm", "property": "point defect", "of": {"defect": "Sb on Sn's site"}, "method": {"name": "HSE06 supercell at one k-point, with the atoms relaxed from where r²SCAN left them after a search in PBEsol, and corrected for its size, with r²SCAN's changes of energy in a larger supercell of 144 atoms", "program": "VASP 6.6.1, with our DFT code for the band gap and the permittivities, and pydefect 0.10.1 for the correction", "known_error": "Twenty donors' levels were 0.13 eV from measured ones on average, but the eight deeper than 0.1 eV were 0.3 off and the worst 1.2; those tests had no larger supercell and no relaxation in the hybrid."}, "notes": ["Charges from +1 to −1 were calculated, in a supercell of 72 atoms whose images lie 9.5 Å apart. There, at one mean-value k-point, away from Γ, VASP relaxed eight defect structures with PBEsol, and then, with r²SCAN, the best at each charge that the defect held. A relaxation stops, often at its first step in the second functional, once it is predicted to gain under 4 meV more in the first or 8 meV in the second, and that gain is counted. One that runs out of steps may have up to 50 meV left. The size correction (after Kumagai and Oba) uses a static permittivity of 9.6 to 11.9 by axis.", "A DX centre isn't ruled out, since the search has missed that deep state of charge −1 in other such donors. Only the nearest neighbours are listed, so longer bonds may be left out.", "The remaining notes are on the crystal's structure and ground state.", "The gap of an oxide of Zn, Cd, In or tetravalent Sn in r²SCAN is often half the real one."], "caution": "Some of these results are doubtful; see the notes after them.", "structure": {"cell": {"a": 4.76, "c": 3.201}, "sites": [["Sn", "2a", 0, 0, 0], ["O", "4f", 0.3059, 0.3059, 0]], "relaxed_in": "r²SCAN", "starting_structure": "a measured one from the Crystallography Open Database"}, "values": {"host_band_gap_eV": 2.84, "stable_charges": [1, 0], "transition_levels": [{"charges": "+1/0", "above_valence_band_eV": 2.81, "below_conduction_band_eV": 0.03, "kind": "shallow donor"}]}, "measured": ["Measured on SnO2 (P42/mnm): defect level below the conduction band 35 meV (for Sb, donor).", "Measured on SnO2 (rutile, P42/mnm): defect level below the conduction band 0.034 eV (for Sb, donor, donor density 9.2e15 cm-3).", "Measured on SnO2 (P42/mnm): defect level below the conduction band 35 meV, or 0.035 eV (for Sb, donor)."], "ground_state": {"method": "r²SCAN", "program": "our DFT code", "energy_above_hull_meV_per_atom": 0, "magnetic_order": "none"}, "notes_on_the_results": {"notes": ["VASP then relaxed the perfect cell and two of the defect's structures in HSE06, on the same lattice. The perfect cell's atoms hardly moved. The valence-band top is the perfect cell's highest level, moved by r²SCAN's step from its k-point to the true top, and the gap of 2.8 eV is HSE06's by our DFT code. These values leave out spin–orbit coupling, which hardly changes the ground state's gap.", "With r²SCAN, VASP also relaxed the states that are stable or nearly so in a larger supercell, of 144 atoms whose images lie 13.5 Å apart, and corrected them likewise. That changed their energies by +0.02 eV at +1. HSE06 wasn't run in that cell, and its energies at those charges are given the same changes.", "As the Fermi level rises through the gap, the defect's charge goes from +1 to 0. (+1/0) is shallow: no deeper state of its electron was found, and a hydrogen-like model with a calculated band mass of 0.22 free-electron masses binds it by roughly 0.025 eV. No negative state was found to be stable in the gap.", "Counting from the valence-band top, the study from r²SCAN's energies, in the same gap, has (+1/0) shallow, about 0.025 eV from the conduction-band bottom by a hydrogen-like model.", "At a charge of +1, it has 6 O at 1.99 Å, where Sn had 6 O at 2.06 Å.", "In HSE06 some of the charge is in a band at a charge of 0, so that state is left out.", "The defect's own relaxation in HSE06 gained 0.01 eV at +1.", "These further numbers aren't settled. A state at a charge of 0 isn't counted, since some of the charge is in a band. If it is counted, then by HSE06's own states, at +1 and 0, (+1/0) lies 0.55 eV inside the conduction band. The energy of so spread an electron depends on the cell. At its one k-point, the perfect crystal's lowest empty level lies 1.02 eV above the conduction-band bottom, and the electron gains up to 0.15 eV by exchange with itself.", "A shallow level's depth isn't the hybrid's own, since the model takes its mass and permittivity from the study in r²SCAN. HSE06 often makes so wide a gap too narrow, by a few tenths of an eV or, in the widest, by over 2 eV, so levels may lie further from one edge or both than is given, and one just inside the true gap may be missed."]}, "run_times": {"this_property": ["Our DFT code, r²SCAN single point (6 atoms, 175 k-points): 2 s on 4 vCPUs (AMD EPYC).", "Our DFT code, HSE06 single point (6 atoms, 175 k-points): 9 s on 16 vCPUs (AMD EPYC).", "Our DFT code, r²SCAN single point with band energies (6 atoms, 250 k-points, bands at 4 k-points): 5 s on 4 vCPUs (AMD EPYC).", "Our DFT code, r²SCAN DFPT Γ-point phonons, permittivity and Born charges with their ground state (6 atoms, 192 k-points, further k-points of its own for the field's response): 4 s on one H100 GPU.", "pydefect, finite-size charge corrections, 10 runs: 2 to 4 s each on 4 vCPUs (AMD EPYC), summing to 28 s.", "Its runs, timed or not, include those on the perfect crystal, and the semilocal search for the defect's structures."]}}